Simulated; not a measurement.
{"formula": "C4H8Br4O2Sn", "space_group": "Pbcn", "property": "band gap under pressure", "method": {"name": "r²SCAN+rVV10, from cells of slightly less and more volume with the shape and atoms relaxed, at 0 K", "program": "dft", "known_error": "In our tests of r²SCAN on nine mostly stiff crystals without moments, the gap's dE/d ln V was on average 1.0 eV from the measured one and its dE/dP 7 meV per GPa, though a soft crystal's error per GPa can be many times that."}, "notes": ["Its molecules, chains or layers are only weakly bound to one another, so the modulus, and any slope per GPa, is rough.", "The slopes leave out spin–orbit coupling, which can change them.", "The remaining notes are on the crystal's structure and ground state.", "The gap in r²SCAN+rVV10 is typically 20 to 30% too narrow, by our tests."], "caution": "Some of these results are doubtful; see the notes after them.", "values": {"gap_slope_with_pressure_meV_per_GPa": 6.6, "gap_slope_with_log_volume_eV": -0.1, "least_direct_gap_slope_with_log_volume_eV": -0.12, "hydrostatic_bulk_modulus_GPa": 15.3}, "structure": {"cell": {"a": 8.709, "b": 11.193, "c": 11.068}, "sites": [["Sn", "4c", 0, 0.2138, 0.25], ["H", "8d", 0.0212, 0.1223, 0.6244], ["H", "8d", 0.1487, 0.0477, 0.8237], ["H", "8d", 0.1921, 0.1528, 0.0203], ["H", "8d", 0.22, 0.0044, 0.5332], ["C", "8d", 0.0612, 0.0506, 0.8939], ["C", "8d", 0.1362, 0.0661, 0.0153], ["O", "8d", 0.0201, 0.0622, 0.1093], ["Br", "8d", 0.0155, 0.3608, 0.0768], ["Br", "8d", 0.213, 0.3234, 0.7714]], "relaxed_in": "r²SCAN+rVV10", "starting_structure": "a measured one from the Crystallography Open Database"}, "ground_state": {"method": "r²SCAN+rVV10", "program": "dft", "energy_above_hull_meV_per_atom": 145, "band_gap_eV": 2.47, "band_gap_with_spin_orbit_eV": 2.43, "magnetic_order": "none"}, "notes_on_the_results": {"notes": ["With 2% less and more volume (steps of 0.02 in ln V), and the shape and atoms relaxed, the pressure changes by +0.34 and −0.28 GPa, which is a bulk modulus of 15.3 GPa. Each 1% of volume changes a by 0.51%, b by 0.34% and c by 0.15%.", "The r²SCAN+rVV10 gap changes by +4 meV when squeezed and by 0 meV when stretched, so dE/d ln V is −0.10 eV and dE/dP is 6.6 meV per GPa. The two sides differ, so that slope is rough.", "The least direct gap changes by +4 meV when squeezed and by −1 meV when stretched, so its dE/d ln V is −0.12 eV and its dE/dP is 7.6 meV per GPa. The two sides differ, so that slope is rough.", "A slope of under 1 eV in the volume is within the method's error, so even its sign is unsure."]}, "run_times": {"this_property": ["r²SCAN+rVV10 relaxation in a fixed cell, 8 runs (76 atoms, 54 k-points): from 36 s (2 steps) to 87 s (7 steps) on 16 vCPUs, summing to 7.0 min.", "r²SCAN+rVV10 single point with band energies, 3 runs (76 atoms, 12 k-points, bands at 10 k-points): 13 to 16 s each on 16 vCPUs (AMD EPYC), summing to 42 s.", "Together these used 2.1 vCPU-hours."]}}